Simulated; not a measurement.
{"material": "amorphous SiO₂/largely crystalline HfO₂ with an oxide layer of 50% Ce and 50% Mg", "family": "dipole layers between amorphous silica and largely crystalline hafnia", "design": {"dopant": "Ce", "codopant": "Mg", "share": 50}, "added_cations_1e14_per_cm2": {"Ce": 3.63, "Mg": 3.63}, "method": "Learned potentials made this structure. NEP89 quenched the two films, and PET-MAD relaxed them, and then, with every mass set to 25 u, melted the middle of the stack at 5000 K, held it at 3200 K for 4.5 ps, cooled it to 1400 K in 9 ps and then to 100 K, and relaxed it. r²SCAN at 500 eV (PAW, Γ point, dipole correction) then relaxed it for up to 12 steps, towards 0.12 eV/Å. Atoms tagged 0 stayed where the potentials put them, and those tagged 2 moved as one body. The undoped stacks' and crystalline oxides' values were calculated beforehand in the DFT code, with the same PAW files. A threshold shift is the vacuum step of a blank, which is the same stack with a layer of HfO₂, less this stack's.", "check_against_measurements": "This method missed its check: for six elements, differences between mean shifts were 0.32 V off, where 0.25 was allowed and predicting no change gives 0.44. That supports a large change's direction, and not its size. The other quantities are unchecked. No measured shift was compared for Ce.", "limits": "There is no silicon channel, gate metal or fixed charge, and the layer was put at the interface by hand. The potentials have no explicit long-range electrostatics. PET-MAD's energies favour large dipoles more than r²SCAN's do, so it probably exaggerates differences between layers. The slab's free faces can set its gap. The melt's height is fixed by an assumed volume for each oxide, which the added thickness mostly repeats.", "note": "This is one small glass. Its step scatters from glass to glass by 0.6 to 1.2 V, depending on the layer, so only the mean of many is a prediction. A state's shares are as the DFT code divides it among the atoms, and another division would give other shares.", "zero_of_the_shifts": "The blank only adds HfO₂ to HfO₂, which should shift nothing, yet its vacuum step lies 0.26 ± 0.05 V from that of the stack with no layer, for an unknown cause. So the zero of these shifts is unsure by about that much, and those from the blank were mostly more negative than the measured ones.", "threshold_shift_of_all_cells_V": {"mean": -0.422, "standard_error": 0.064, "cells": 125, "mean_from_the_stack_with_no_layer": -0.147}, "r2SCAN": {"vacuum_step_hafnia_less_silica_eV": -0.868, "slab_gap_eV": 0.946, "highest_filled_state_shares": {"Si": 0.0, "O": 0.94, "Hf": 0.05, "Mg": 0.0, "Ce": 0.01}, "lowest_empty_state_shares": {"Si": 0.0, "O": 0.05, "Hf": 0.0, "Mg": 0.0, "Ce": 0.95}, "threshold_shift_V": -0.748, "largest_force_left_eV_per_angstrom": 0.119, "dopants": {"Ce": {"effective_coordination_number": 4.74, "oxygen_bond_angstrom": 2.191, "share_of_its_oxygens_on_Si": 0.12, "share_of_its_oxygens_on_Hf": 0.81}, "Mg": {"effective_coordination_number": 4.45, "oxygen_bond_angstrom": 2.017, "share_of_its_oxygens_on_Si": 0.44, "share_of_its_oxygens_on_Hf": 0.5}}, "Si_O_Si_bridges": 42, "oxygens_on_one_Si": 11, "O_O_bonds": 0}, "structure_from_the_learned_potentials": {"cell_angstrom": [10.5, 10.5, 29.0], "elements": "Si O Si O O O O O O Si O O O O Si Si O Si O Si O O O O Si O Si Si O O Si O O Si Si Si O O O Si O Si O O O Si Si Si Si O O O O O O O O O O O Si Si O O Si O O Si O O O O Hf O O O O O O O O O O O Hf Hf Hf O Hf O O O O O Hf Hf O O Hf O Hf O O O Hf O O O O Hf Hf O O Hf O O O O Hf Hf O O Hf Hf O O Hf O O Hf O O O Hf Hf O O O Hf O Hf O Hf O O O Mg Ce Ce Ce O O O Mg O O O O O Mg O Ce Mg O", "tags": "11101010110010101110000110000110000010011010110111100110111000100001110011112122211211121222111221212222121122212221211121121112211112211221222211111111111111111111", "positions_angstrom": [[6.358, 9.665, 10.919], [10.079, 1.088, 10.218], [2.193, 8.788, 11.835], [9.895, 1.526, 6.331], [4.157, 0.737, 20.006], [2.95, 8.216, 5.609], [5.715, 0.643, 10.845], [3.954, 6.67, 9.034], [0.227, 9.227, 14.688], [1.255, 3.221, 12.015], [7.539, 0.433, 5.563], [5.524, 9.154, 5.534], [1.483, 7.296, 11.771], [8.316, 4.594, 7.975], [7.132, 7.797, 13.163], [4.426, 3.384, 8.857], [2.471, 8.76, 16.063], [7.249, 4.211, 9.138], [2.134, 4.17, 12.893], [0.412, 2.685, 6.874], [1.203, 8.597, 7.52], [1.874, 0.763, 8.499], [1.94, 2.366, 6.458], [7.452, 5.388, 10.227], [8.323, 5.756, 11.512], [10.326, 4.081, 6.309], [7.068, 9.426, 6.004], [8.041, 10.284, 8.604], [0.317, 2.795, 8.503], [5.684, 8.538, 9.997], [1.68, 8.36, 14.687], [9.375, 7.399, 7.555], [2.1, 6.208, 7.103], [9.219, 7.242, 5.937], [4.06, 9.236, 6.264], [2.875, 1.327, 7.309], [1.757, 2.5, 10.687], [3.12, 4.274, 8.529], [8.546, 5.795, 5.612], [9.18, 9.723, 14.427], [6.385, 9.174, 12.495], [1.636, 7.568, 6.331], [8.232, 8.386, 14.205], [5.764, 4.244, 8.504], [7.276, 2.819, 10.002], [6.059, 2.263, 10.973], [8.265, 1.59, 6.44], [4.231, 8.257, 9.33], [0.546, 6.73, 10.619], [4.682, 2.962, 10.418], [7.843, 9.92, 10.202], [0.289, 7.352, 5.404], [3.415, 0.221, 6.265], [9.943, 5.731, 11.245], [3.248, 8.763, 10.54], [9.588, 9.929, 8.268], [8.123, 4.803, 12.797], [9.024, 0.194, 13.115], [9.593, 6.183, 17.891], [7.849, 1.303, 8.018], [10.303, 8.498, 8.318], [2.657, 5.803, 8.578], [1.399, 5.877, 9.572], [7.112, 9.356, 7.636], [8.732, 4.411, 6.431], [4.313, 8.902, 7.815], [8.168, 8.371, 5.403], [0.859, 1.658, 9.522], [1.375, 6.774, 14.576], [10.365, 8.027, 9.875], [4.19, 2.051, 7.954], [7.878, 3.098, 5.938], [4.154, 4.31, 17.394], [9.002, 3.022, 14.791], [5.671, 5.489, 18.119], [3.946, 8.048, 18.524], [0.728, 4.3, 23.596], [0.753, 5.936, 19.919], [4.23, 4.3, 23.596], [0.73, 9.549, 23.597], [9.482, 1.891, 21.587], [0.72, 0.642, 19.916], [8.214, 5.572, 15.475], [7.73, 9.548, 23.596], [8.171, 2.161, 16.436], [7.718, 5.408, 17.479], [3.984, 9.588, 17.138], [4.231, 9.548, 23.596], [2.551, 6.969, 19.459], [5.981, 9.866, 21.777], [5.978, 1.893, 21.587], [9.481, 9.865, 21.776], [1.183, 9.96, 11.653], [2.692, 5.662, 17.871], [9.549, 7.476, 19.394], [2.479, 8.398, 23.167], [4.227, 7.108, 23.534], [9.074, 3.623, 17.71], [9.481, 3.149, 23.169], [9.458, 8.946, 17.848], [4.23, 5.734, 22.066], [7.732, 4.299, 23.597], [7.732, 7.107, 23.537], [4.232, 1.859, 23.544], [7.454, 9.408, 17.538], [2.48, 4.618, 21.778], [0.987, 8.408, 19.248], [0.645, 3.099, 19.54], [9.481, 4.613, 21.774], [5.98, 3.148, 23.17], [9.481, 8.398, 23.168], [5.758, 9.65, 18.67], [0.73, 7.107, 23.541], [4.232, 0.486, 22.071], [2.474, 7.144, 21.583], [7.534, 5.839, 19.824], [0.731, 1.858, 23.542], [6.725, 3.795, 16.573], [5.969, 7.392, 19.298], [9.225, 2.203, 19.489], [2.482, 1.896, 21.588], [7.359, 2.988, 19.486], [0.55, 10.139, 18.229], [2.48, 3.15, 23.171], [2.467, 0.308, 17.982], [4.698, 2.994, 18.973], [2.574, 1.879, 19.358], [5.982, 4.616, 21.778], [5.981, 7.142, 21.585], [6.054, 1.303, 19.347], [6.798, 1.027, 17.449], [2.697, 8.803, 13.416], [7.029, 7.401, 17.456], [7.732, 0.484, 22.069], [0.73, 5.735, 22.067], [7.751, 8.413, 19.608], [4.303, 5.985, 20.073], [7.73, 1.857, 23.539], [0.732, 0.486, 22.07], [6.72, 2.021, 14.878], [7.732, 5.733, 22.067], [9.484, 7.141, 21.585], [5.98, 8.399, 23.167], [2.481, 9.87, 21.779], [0.942, 4.377, 15.665], [4.131, 0.671, 15.78], [8.549, 2.203, 13.016], [6.424, 4.479, 14.471], [5.71, 0.298, 14.645], [9.989, 4.92, 14.335], [5.773, 9.231, 16.076], [6.544, 2.528, 12.47], [8.415, 10.472, 15.68], [6.005, 4.357, 19.776], [9.665, 1.156, 17.774], [10.28, 3.068, 12.51], [7.89, 0.615, 19.981], [2.509, 3.086, 17.723], [6.181, 6.644, 13.714], [9.84, 10.16, 11.374], [4.261, 4.574, 15.388], [0.704, 4.512, 17.947], [2.536, 5.142, 14.585], [7.993, 7.305, 11.862]]}, "structure_after_r2SCAN": {"cell_angstrom": [10.5, 10.5, 29.0], "elements": "Si O Si O O O O O O Si O O O O Si Si O Si O Si O O O O Si O Si Si O O Si O O Si Si Si O O O Si O Si O O O Si Si Si Si O O O O O O O O O O O Si Si O O Si O O Si O O O O Hf O O O O O O O O O O O Hf Hf Hf O Hf O O O O O Hf Hf O O Hf O Hf O O O Hf O O O O Hf Hf O O Hf O O O O Hf Hf O O Hf Hf O O Hf O O Hf O O O Hf Hf O O O Hf O Hf O Hf O O O Mg Ce Ce Ce O O O Mg O O O O O Mg O Ce Mg O", "tags": "11101010110010101110000110000110000010011010110111100110111000100001110011112122211211121222111221212222121122212221211121121112211112211221222211111111111111111111", "positions_angstrom": [[6.369, 9.634, 10.841], [10.057, 1.138, 10.184], [2.25, 8.888, 11.742], [9.895, 1.526, 6.331], [4.472, 1.01, 19.806], [2.95, 8.216, 5.609], [5.665, 0.557, 10.55], [3.954, 6.67, 9.034], [0.41, 9.401, 14.56], [1.321, 3.318, 11.891], [7.539, 0.433, 5.563], [5.524, 9.154, 5.534], [1.564, 7.374, 11.741], [8.316, 4.594, 7.975], [7.24, 7.945, 13.163], [4.426, 3.384, 8.857], [2.669, 9.11, 15.933], [7.251, 4.213, 9.141], [2.152, 4.322, 12.768], [0.412, 2.685, 6.874], [1.203, 8.597, 7.52], [1.874, 0.763, 8.499], [1.94, 2.366, 6.458], [7.506, 5.406, 10.209], [8.359, 5.758, 11.509], [10.326, 4.081, 6.309], [7.068, 9.426, 6.004], [8.041, 10.284, 8.604], [0.317, 2.795, 8.503], [5.73, 8.425, 10.0], [1.886, 8.588, 14.591], [9.375, 7.399, 7.555], [2.1, 6.208, 7.103], [9.219, 7.242, 5.937], [4.06, 9.236, 6.264], [2.875, 1.327, 7.309], [1.83, 2.496, 10.635], [3.12, 4.274, 8.529], [8.546, 5.795, 5.612], [9.368, 9.89, 14.327], [6.468, 9.275, 12.444], [1.636, 7.568, 6.331], [8.4, 8.566, 14.109], [5.764, 4.244, 8.504], [7.258, 2.831, 10.026], [6.019, 2.145, 10.88], [8.265, 1.59, 6.44], [4.269, 8.245, 9.307], [0.592, 6.776, 10.633], [4.669, 2.943, 10.411], [7.873, 9.892, 10.192], [0.289, 7.352, 5.404], [3.415, 0.221, 6.265], [9.991, 5.807, 11.32], [3.291, 8.84, 10.458], [9.588, 9.929, 8.268], [8.124, 4.709, 12.722], [9.118, 0.353, 13.04], [9.894, 6.488, 17.696], [7.849, 1.303, 8.018], [10.303, 8.498, 8.318], [2.657, 5.803, 8.578], [1.413, 5.88, 9.595], [7.112, 9.356, 7.636], [8.732, 4.411, 6.431], [4.313, 8.902, 7.815], [8.168, 8.371, 5.403], [0.867, 1.656, 9.512], [1.649, 6.998, 14.526], [10.374, 8.03, 9.87], [4.19, 2.051, 7.954], [7.878, 3.098, 5.938], [4.415, 4.604, 17.294], [9.618, 3.095, 14.759], [5.979, 5.786, 17.914], [4.247, 8.328, 18.292], [1.043, 4.577, 23.393], [1.062, 6.237, 19.714], [4.544, 4.577, 23.393], [1.044, 9.826, 23.394], [9.796, 2.168, 21.384], [1.045, 0.899, 19.697], [8.475, 5.712, 15.287], [8.044, 9.825, 23.393], [8.527, 2.424, 16.331], [8.033, 5.688, 17.345], [4.302, 9.882, 16.925], [4.545, 9.826, 23.393], [2.858, 7.275, 19.265], [6.295, 10.143, 21.574], [6.293, 2.17, 21.384], [9.795, 10.142, 21.573], [1.193, 10.01, 11.53], [2.974, 5.966, 17.69], [9.879, 7.776, 19.208], [2.793, 8.675, 22.964], [4.541, 7.385, 23.331], [9.384, 3.924, 17.563], [9.795, 3.426, 22.966], [9.783, 9.236, 17.69], [4.545, 6.01, 21.863], [8.046, 4.576, 23.394], [8.047, 7.384, 23.334], [4.546, 2.136, 23.34], [7.774, 9.671, 17.394], [2.794, 4.895, 21.575], [1.327, 8.702, 19.037], [0.948, 3.377, 19.387], [9.795, 4.89, 21.571], [6.295, 3.425, 22.967], [9.795, 8.675, 22.964], [6.048, 9.9, 18.475], [1.044, 7.384, 23.337], [4.546, 0.764, 21.868], [2.789, 7.421, 21.38], [7.845, 6.092, 19.608], [1.045, 2.135, 23.339], [6.99, 4.025, 16.476], [6.253, 7.675, 19.094], [9.559, 2.47, 19.318], [2.796, 2.173, 21.385], [7.678, 3.251, 19.284], [0.904, 10.403, 17.989], [2.794, 3.427, 22.968], [2.811, 0.622, 17.776], [5.008, 3.286, 18.815], [2.87, 2.143, 19.183], [6.296, 4.893, 21.575], [6.295, 7.419, 21.382], [6.362, 1.58, 19.153], [7.076, 1.299, 17.238], [2.839, 8.994, 13.276], [7.353, 7.678, 17.248], [8.046, 0.76, 21.866], [1.044, 6.012, 21.864], [8.057, 8.672, 19.408], [4.612, 6.269, 19.861], [8.044, 2.134, 23.336], [1.046, 0.763, 21.867], [7.278, 2.394, 14.636], [8.047, 6.01, 21.864], [9.798, 7.418, 21.382], [6.294, 8.676, 22.963], [2.796, 10.147, 21.576], [1.252, 4.628, 15.529], [4.489, 1.002, 15.548], [8.619, 2.378, 13.007], [6.577, 4.726, 14.478], [6.09, 0.637, 14.459], [10.27, 4.996, 14.187], [6.035, 9.512, 15.86], [6.438, 2.187, 12.411], [8.67, 10.663, 15.586], [6.328, 4.626, 19.59], [9.997, 1.436, 17.588], [10.327, 3.211, 12.313], [8.201, 0.874, 19.76], [2.799, 3.38, 17.582], [6.271, 6.848, 13.79], [9.845, 10.214, 11.322], [4.466, 4.788, 15.274], [0.999, 4.806, 17.792], [2.768, 5.367, 14.434], [8.02, 7.298, 11.886]]}, "run_times": ["melt and quench of 2 cells with the learned potential PET-MAD, 64 runs (164 atoms): 2,116 to 5,305 s each on 4 vCPUs (AMD EPYC, Intel Xeon).", "r²SCAN relaxation, 128 runs (164 atoms): 418 to 20,547 s each on 16 vCPUs (AMD EPYC, Intel Xeon).", "HSE06 single point, 4 runs (164 atoms): 503 to 865 s each on 16 vCPUs (AMD EPYC, Intel Xeon)."]}